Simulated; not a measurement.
{"what": "the Si 2p XPS line, atom by atom", "series": ["the Si 2p line in this stack, by the atom's bonds and depth, with typical atoms of the commonest and the most unlike bondings", "the core lines of SiO₂ on the polar faces of GaN and of stacks of the same bonding, by the channel's share of Al", "the Si 2p line of Si in each bonding at an interface, from that of the amorphous SiO₂ there, by the stack"], "stack": "SiO₂ on the polar faces of GaN", "model": "The clean cell has 266 atoms and is 11.5 × 11.5 Å in the plane. It repeats 12 Å of GaN and 13 Å of amorphous SiO₂, with no vacuum. In the plane the GaN has r²SCAN's lattice constant (a = 3.184 Å). The film is one small, fully bonded network of about 2.3 g/cm³, which stands in for the glass. Interface 1 has 12 Ga–O bonds to the film. Interface 2 has seven N–Si and four N–Ga bonds to the film, with four Ga atoms in the film beside it. Both faces' bonding was chosen by counting electrons, to fill every bond and to offset the crystal's polarisation. The cell has one threefold Ga atom and three threefold O atoms. The cell is one of 48 networks that were annealed by switching bonds under a model of springs, with six H atoms on chosen sorts of site. The learned potential PET-MAD relaxed the lowest, and r²SCAN chose among eight for a low energy, a clean gap, a small field in the channel and a usual density. The cell was aged until 47 anneals and pushes with PET-MAD proposed nothing that r²SCAN put 0.01 eV lower. r²SCAN then relaxed its atoms and its period. A real interface has many local structures, and this is only one.", "method": "XPS binding energies by ΔSCF in VASP 6.6.1, with plane waves to 420 eV and PAW potentials, in the screened hybrid HSE06, the meta-GGA r²SCAN and the GGA PBEsol, each self-consistent. A binding energy is the total energy with one core electron taken from one atom, less the ground state's, with the atoms held. The valence electrons relax about the hole. The hole is spherical and has no spin, and the other core electrons are frozen, so there are no multiplets, spin–orbit splittings, satellites or widths. The structures were relaxed beforehand in our DFT code's HSE06. The runs have the one k-point (¼, ¼, ¼). The electron leaves the cell, and the hole's periodic images are removed by this study's own solution of Komsa and Pasquarello's model, with the layers' calculated optical permittivities. That leaves a lone hole at its nearest interface, with the thick layer on each side going on for ever, and with any layer of under 8.5 Å between them as it is. No layer has free carriers. The PAW files are Ga_d, H, N, O and Si_GW. VASP's warning from BRMIX comes once, as a charged cell's run starts from neutral atoms' densities, and is harmless there. Where mixing didn't settle, a run went on by direct minimisation, and any error from FEXCP is that first try's.", "known_errors": "Against measurements, this study's HSE06 values (r²SCAN's at metals) were off on average by 0.32 eV (28.4%) in 55 shifts of atoms at interfaces or defects (with the right sign in 50 of the 51 of 0.3 eV or more), 0.33 eV (12.1%) in 16 shifts between layers (with the right sign in 16 of the 16 of 0.3 eV or more) and 0.42 eV (42% of a typical shift of 1 eV) in 38 lines counted from another element's or from a metal's Fermi level. Our marks are 25% with nine right signs in ten for each of the first two groups, and 0.5 eV for the third. By those, the first misses. Without GeO₂'s values, whose miss led us to change Ge's PAW file, the first group was 0.29 eV (26.6%) off, and the first misses. 49 more measured values have no calculated one. A measured peak's assignment to a bonding is itself often inferred, and some were measured on another shell, as Ga's and Ge's 3d. Of the shifts in the first two groups, Si's 36 were 0.20 eV (10.8%) off. As a test of the frozen core, HSE06's shifts between gas molecules were set against all-electron ΔSCF in PySCF: Si 2p was, on average over 5 shifts, 0.26 eV (12%) too large. In r²SCAN, a cell of twice the area moved six shifts in three clean stacks by up to 0.04 eV (4% of a shift of 1 eV), and a 4 × 4 mesh of k-points by up to 0.01. A shift between two layers includes this model's interface dipole. Its error can only be judged from the band offsets, which have the functional's own error too. In our DFT code's HSE06 its barrier for holes from GaN into amorphous SiO₂, at its (0001) face, is 1.16 eV (53%) under the median of 4 laboratories' measurements, which span 1.4 eV. In our DFT code's HSE06 its barrier for holes from GaN into amorphous SiO₂, at its (000-1) face, is 1.60 eV (60%) under the median of 2 laboratories' measurements, which span 1.1 eV.", "conventions": "A shift is positive where the binding energy is higher, and counts from a layer's mean line in the clean stack: Si 2p from that of the amorphous SiO₂. A mean line is that of the layer's regular inner atoms, with their mean initial state and the mean screening of up to three of them. A shift's initial-state part is that of the core's Kohn–Sham level in the ground state, and its final-state part is the rest, which comes from how the hole is screened. Each binding energy is calculated as a difference from the same line in a gas, and put on an absolute scale by the measured Si 2p at 107.3 eV in SiH₄ (as given in Ozaki, arXiv:1607.05544, 2016). A shift uses no measured value. The valence edge of GaN is its bulk's, at the layer's middle in the clean stack, in each functional's own bands, and a crystal's includes spin–orbit coupling. Its distance from this cell's last filled level is our DFT code's, with r²SCAN's for PBEsol. A measurement from the Fermi level is higher by that level's height over the edge. An IAO charge is an atom's charge in our DFT code's intrinsic atomic orbitals, in HSE06, without the hole. Atoms keep their numbers in the clean stack. A depth counts from the plane that divides two layers, which an interface's own atoms can lie on either side of. Interface 1 is the Ga face, (0001), of GaN under SiO₂. Interface 2 is the N face, (000-1), of GaN under SiO₂.", "mean_lines": [{"line": "Si 2p", "layer": "amorphous SiO₂", "inner_atoms": 19, "of_which_a_hole_counts_in_the_mean": 3, "shift_eV": "the zero", "Si 2p binding energy from the valence edge of GaN, eV": {"HSE06": 100.65, "r²SCAN": 101.21, "PBEsol": 101.28}, "standard_deviation_of_their_initial_state_shifts_in_PBEsol_eV": 0.14, "slope_of_the_layer's_initial_state_shifts_along_z_in_PBEsol_eV_per_nm": 0.08, "part of the line that is screening by the other layers, in the continuum model, eV": -0.13}], "atoms_with_a_hole": [{"atom": "Si190", "place": "6.1 Å into the amorphous SiO₂ from interface 2", "bonds_angstrom": {"O231": 1.611, "O264": 1.617, "O234": 1.623, "O236": 1.637}, "iao_charge": 1.85, "Si 2p shift, eV": {"HSE06": 0.03, "r²SCAN": 0.03, "PBEsol": 0.04}, "parts_of_PBEsol's_shift_eV": {"initial_state": 0.04, "final_state": 0.0}}, {"atom": "Si177", "place": "6.1 Å into the amorphous SiO₂ from interface 2", "bonds_angstrom": {"O257": 1.607, "O239": 1.622, "O256": 1.623, "O232": 1.643}, "iao_charge": 1.83, "Si 2p shift, eV": {"HSE06": 0.13, "r²SCAN": 0.13, "PBEsol": 0.12}, "parts_of_PBEsol's_shift_eV": {"initial_state": 0.11, "final_state": 0.01}}, {"atom": "Si193", "place": "5.1 Å into the amorphous SiO₂ from interface 2", "bonds_angstrom": {"O222": 1.609, "O212": 1.61, "O252": 1.618, "O224": 1.626}, "iao_charge": 1.83, "Si 2p shift, eV": {"HSE06": -0.15, "r²SCAN": -0.15, "PBEsol": -0.14}, "parts_of_PBEsol's_shift_eV": {"initial_state": -0.13, "final_state": -0.01}}, {"atom": "Si186", "place": "2.4 Å into the amorphous SiO₂ from interface 2", "bonds_angstrom": {"O158": 1.596, "O244": 1.601, "O171": 1.623, "O213": 1.669}, "iao_charge": 1.78, "Si 2p shift, eV": {"HSE06": -0.96, "r²SCAN": -0.95, "PBEsol": -0.89}, "parts_of_PBEsol's_shift_eV": {"initial_state": -0.57, "final_state": -0.32}}, {"atom": "Si206", "place": "1.1 Å into the amorphous SiO₂ from interface 2", "bonds_angstrom": {"O160": 1.554, "O246": 1.622, "O251": 1.644, "N11": 1.778}, "iao_charge": 1.72, "Si 2p shift, eV": {"HSE06": -0.8, "r²SCAN": -0.81, "PBEsol": -0.76}, "parts_of_PBEsol's_shift_eV": {"initial_state": -0.2, "final_state": -0.56}}], "agreement_of_the_functionals_on_those_shifts": {"margin": 0.1, "all methods": {"on_each_atom's_sign": {"agree": 4, "disagree": 0, "too_close_to_tell": 1}, "on_each_pair's_order": {"agree": 9, "disagree": 0, "too_close_to_tell": 1}}, "r²SCAN against HSE06": {"on_each_atom's_sign": {"agree": 4, "disagree": 0, "too_close_to_tell": 1}, "on_each_pair's_order": {"agree": 9, "disagree": 0, "too_close_to_tell": 1}, "mean_difference": 0.0, "mean_absolute_difference_as_percent_of_the_mean_size": 1.0, "mean_absolute_difference_in_changes_between_atoms_as_percent_of_their_mean_size": 1.3}, "PBEsol against HSE06": {"on_each_atom's_sign": {"agree": 4, "disagree": 0, "too_close_to_tell": 1}, "on_each_pair's_order": {"agree": 9, "disagree": 0, "too_close_to_tell": 1}, "mean_difference": 0.024, "mean_absolute_difference_as_percent_of_the_mean_size": 6.8, "mean_absolute_difference_in_changes_between_atoms_as_percent_of_their_mean_size": 6.3}}, "PBEsol's initial-state shifts of all the Si atoms, with no hole": [{"layer": "amorphous SiO₂", "bonded_to": "three O and one N", "atoms": 7, "mean_eV": -0.19, "range_eV": [-0.7, 0.63]}, {"layer": "amorphous SiO₂", "bonded_to": "four O", "atoms": 26, "mean_eV": -0.1, "range_eV": [-0.67, 0.34]}], "median minutes for one hole on 32 CPUs, with each functional starting from the last one's orbitals": {"PBEsol": 6.3, "r²SCAN": 6.4, "HSE06": 52.3}, "run_times": ["single points of the ground state in VASP, in PBEsol, then r²SCAN, then HSE06 (266 atoms): 4,218 s on 32 vCPUs (Intel Xeon).", "single points with a core hole in VASP, in PBEsol, then r²SCAN, then HSE06, 5 runs (266 atoms): 3,205 to 5,463 s each on 32 vCPUs (AMD EPYC, Intel Xeon)."]}